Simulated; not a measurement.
{"formula": "Ca3AlN3", "space_group": "P2_1/c", "property": "point defect", "of": {"defect": "Fe on Al's site"}, "method": {"name": "r²SCAN supercell at one k-point, searched from several starting structures in PBEsol, relaxed in VASP, given its energies by single points in our DFT code, corrected for its size, and set against HSE06's band edges", "program": "VASP 6.6.1 for the supercells' structures, with our DFT code for their energies, our DFT code for the band edges and the permittivity, and pydefect 0.10.1 for the correction", "known_error": "Twenty-nine levels of Ti to Cu, nearly all in tetrahedral semiconductors, were 0.2 eV from measured ones on average, but both in gaps of over 3.5 eV were 0.8 too high; formation energies were 0.5 eV off for Schottky and Frenkel pairs, nearly all in halides, and a like calculation of neutral oxygen vacancies was 0.8 eV off. All those tests but the oxygen vacancies' had VASP's energies for the supercells, and not our DFT code's. The cells weren't relaxed again in our DFT code, which would usually change the energies only slightly. A capture's relaxation and emission peak are more sensitive to that."}, "notes": ["Charges from +3 to −3 were calculated, in a supercell of 112 atoms whose images lie 12.2 Å apart. There, at one mean-value k-point, away from Γ, VASP relaxed 36 defect structures with PBEsol, and then, with r²SCAN, the best at each charge that the defect held. A relaxation stops, often at its first step in the second functional, once it is predicted to gain under 4 meV more in the first or 8 meV in the second, and that gain is counted. One that runs out of steps may have up to 50 meV left. The size correction (after Kumagai and Oba) uses a static permittivity of 15 to 22 by axis.", "The remaining notes are on the crystal's structure and ground state.", "The gap in r²SCAN is typically 20 to 30% too narrow, by our tests."], "structure": {"cell": {"a": 6.854, "b": 6.099, "c": 9.761, "beta": 93.83}, "sites": [["Ca", "4e", 0.076, 0.1419, 0.1495], ["Ca", "4e", 0.3529, 0.7175, 0.8047], ["Ca", "4e", 0.3729, 0.2069, 0.9238], ["Al", "4e", 0.1601, 0.5904, 0.0601], ["N", "4e", 0.1033, 0.0389, 0.3823], ["N", "4e", 0.2585, 0.6242, 0.5288], ["N", "4e", 0.3397, 0.0685, 0.6762]], "relaxed_in": "r²SCAN", "starting_structure": "a calculated one from the Materials Project"}, "values": {"host_band_gap_eV": 3.64, "stable_charges": [3, 2, 1, 0, -1, -2], "further_charges_may_be_stable": true, "transition_levels": [{"charges": "+3/+2", "above_valence_band_eV": 0.56, "below_conduction_band_eV": 3.08}, {"charges": "+2/+1", "above_valence_band_eV": 0.87, "below_conduction_band_eV": 2.77}, {"charges": "+1/0", "above_valence_band_eV": 1.45, "below_conduction_band_eV": 2.19}, {"charges": "0/-1", "above_valence_band_eV": 2.57, "below_conduction_band_eV": 1.07}, {"charges": "-1/-2", "above_valence_band_eV": 3.62, "below_conduction_band_eV": 0.02}], "formation_energy_with_fermi_level_at_valence_band_top_eV": {"+3": -2.05, "+2": -1.5, "+1": -0.63, "0": 0.82, "-1": 3.39, "-2": 7.02, "-3": 10.85}, "formation_energy_with_fermi_level_in_mid_gap_eV": 0.82, "growth_for_these_energies": {"favours_the_defect": "most", "chemical_potentials_from_elements_at_0_K_eV": {"Fe": -0.65, "Al": -2.56}, "in_equilibrium_with": ["solid Ca₃Al₂N₄ from the Materials Project", "solid Ca₆FeN₅ from the Materials Project"]}, "unpaired_electrons": {"+3": 2, "+2": null, "+1": 4, "0": 5, "-1": 4, "-2": 3}, "capture_of_a_carrier": {"charge_before": 1, "captures": "electron", "zero_phonon_line_eV": 2.19, "relaxation_energy_eV": 0.71, "mean_phonon_energy_meV": 74, "huang_rhys_factor": null, "classical_barrier_to_nonradiative_capture_eV": null, "emission_peak_if_radiative_eV": 1.48, "emission_width_at_300_K_eV": 0.57}}, "ground_state": {"method": "r²SCAN", "program": "our DFT code", "energy_above_hull_meV_per_atom": 0, "magnetic_order": "none"}, "notes_on_the_results": {"notes": ["Aligned by the mean electrostatic potential, HSE06's valence-band top lies 0.52 eV below r²SCAN's, and its conduction-band bottom 0.01 eV above r²SCAN's, whose gap is 3.10 eV with the supercell's settings. Unless it is said below, a deep level stays put while those edges move, so its depth changes by that edge's shift.", "The formation energies and levels are from single points in our DFT code with r²SCAN, at the same k-point, on the structures that VASP relaxed: the perfect cell's and the defect's at charges of +3, +2, +1, 0, −1, −2 and −3. The elements' energies are our DFT code's too, as the chemical potentials are. The structures, the spins, the orbitals that decide which states count and the relaxation that follows a capture are VASP's. So are r²SCAN's own gap and band edges above.", "At a charge of −1, with four unpaired electrons and 88% of the atoms' spin on one Fe, it has 4 N at 1.93 to 2.22 Å, where Al had 4 N at 1.88 to 1.95 Å. At a charge of −2, with three unpaired electrons and 91% of the atoms' spin on one Fe, it has 4 N at 2.01 to 2.29 Å, where Al had 4 N at 1.88 to 1.95 Å, and lies 0.3 Å off the site. At a charge of 0, with five unpaired electrons and 82% of the atoms' spin on one Fe, it has 4 N at 1.94 to 2.02 Å, where Al had 4 N at 1.88 to 1.95 Å. At a charge of +1, with four unpaired electrons and 84% of the atoms' spin on one Fe, it has 4 N at 1.85 to 1.93 Å, where Al had 4 N at 1.88 to 1.95 Å. At a charge of +2, with three unpaired electrons and 86% of the atoms' spin on one Fe, it has 4 N at 1.78 to 1.86 Å, where Al had 4 N at 1.88 to 1.95 Å.", "At a charge of +1 the defect can capture an electron from the conduction-band bottom, which frees 2.19 eV. The atoms then move, by 1.6 amu^½ Å in mass-weighted distance, and give 0.71 eV to phonons, so the emission peaks at 1.48 eV. Of that relaxation, 0.22 eV is the correction for the cell's size, mostly for the ions' polarisation beyond it. The motion and its forces are only those within the cell. By the forces that set off that motion, the phonons' mean energy is 74 meV. That makes the band 0.54 eV wide at half its height in the cold, and 0.57 eV at 300 K. The classical barrier to capture and the Huang–Rhys factor are too sensitive to the small forces that were left on the initial structure to be given. Any error in HSE06's gap passes into these energies. Stiff modes rule the phonons' mean energy, so a Huang–Rhys factor made from it would be a lower bound. This isn't the light of a transition within Fe's own d or f shells, which wasn't calculated. In our tests in GaN, this method's emission peaks were 0.15 to 0.9 eV too low.", "Where Fe has a partly filled d or f shell, its levels are less sure, since r²SCAN misplaces such a shell. The spin isn't settled, since with one unpaired electron the charge of +2 lies only about 0.09 eV higher than with three. That near the conduction-band bottom, and at so high a charge, (−1/−2) may not lie in the gap at all, given the error of the correction for the cell's size.", "N₂ is taken as no richer than at 1000 K and 1 bar, and all else is at 0 K. With the Fermi level less than 0.75 eV above the valence-band top, or less than 0.25 eV below the conduction-band bottom, its energy is below zero, so it would form until it had pushed the Fermi level back.", "Its structure at a charge of +3 isn't described here, and may differ by bonds that are broken or made. No charge more positive than +3 was calculated, though it may reach one, so a level may be missing, and the formation energy too high. Only the nearest neighbours are listed, so longer bonds may be left out. HSE06 often makes so wide a gap too narrow, by a few tenths of an eV or, in the widest, by over 2 eV, so levels may lie further from one edge or both than is given, and one just inside the true gap may be missed. The edges' error also passes into the formation energies of charged states, and of those with a shallow or localised carrier."]}, "run_times": {"this_property": ["Our DFT code, r²SCAN single point (28 atoms, 24 k-points): 16 s on 4 vCPUs (AMD EPYC).", "Our DFT code, HSE06 single point with band energies (28 atoms, 18 k-points, bands at 6 k-points): 2.1 min on 16 vCPUs (AMD EPYC).", "Our DFT code, r²SCAN single point with band energies (28 atoms, 48 k-points, bands at 4 k-points): 11 s on 16 vCPUs (AMD EPYC).", "Our DFT code, r²SCAN DFPT Γ-point phonons, permittivity and Born charges with their ground state (28 atoms, 24 k-points, further k-points of its own for the field's response): 81 s on 16 vCPUs (AMD EPYC).", "pydefect, finite-size charge corrections, 40 runs: 2 to 5 s each on 4 vCPUs, summing to 91 s.", "Our DFT code, r²SCAN single point, 8 runs (112 atoms, 1 k-point): from 34 s to 8.1 min (spin-polarised, charged cell) on 4 vCPUs (Intel Xeon), summing to 29 min.", "Its runs, timed or not, include those on the perfect crystal, and any on an element, but not those behind its hull of competing phases."]}}